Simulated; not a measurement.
{"formula": "BiScO3", "space_group": "Pnma", "property": "point defect", "of": {"defect": "Bi vacancy", "site": ["Bi", "4c", 0.111, 0.25, 0.1883]}, "method": {"name": "HSE06 supercell at one k-point, with the atoms held where r²SCAN left them after a search in PBEsol, and corrected for its size", "program": "VASP 6.6.1, with our DFT code for the band gap and the permittivities, and pydefect 0.10.1 for the correction", "known_error": "This sort of defect wasn't checked systematically, but donors' levels deeper than 0.1 eV were 0.3 eV from measured ones on average, and anion vacancies' 0.5 eV; it binds localised holes less deeply than our study in r²SCAN, by up to 2 eV in the widest gaps."}, "notes": ["At a charge of −1 or above, the vacancy's holes can bond the anions around it in many ways. So further starting structures brought those anions together, or moved one towards the empty site. The most promising new structures, if any, were also relaxed in r²SCAN, and count where it finds them clearly lower. A still lower one isn't ruled out.", "Only the nearest neighbours are listed, so longer bonds may be left out.", "In such a compound of Bi, HSE06's gap may be too wide as well as too narrow, and the levels' depths err with it.", "The remaining notes are on the crystal's structure and ground state.", "With spin–orbit coupling a gap in r²SCAN is usually too narrow, so it needn't be nearer the real one than the gap without."], "caution": "Some of these results are doubtful; see the notes after them.", "values": {"host_band_gap_eV": 3.9, "stable_charges": null, "transition_levels": [{"charges": "+1/0", "above_valence_band_eV": 0.61, "below_conduction_band_eV": 3.28}, {"charges": "0/-2", "above_valence_band_eV": null, "below_conduction_band_eV": null}, {"charges": "-2/-3", "above_valence_band_eV": 0.93, "below_conduction_band_eV": 2.97}]}, "structure": {"cell": {"a": 11.66, "b": 16.195, "c": 5.834}, "sites": [["Bi", "4c", 0.111, 0.25, 0.1883], ["Bi", "4c", 0.3792, 0.25, 0.8206], ["Bi", "8d", 0.1349, 0.0007, 0.321], ["Sc", "8d", 0.1212, 0.1251, 0.7542], ["Sc", "8d", 0.1285, 0.6247, 0.7509], ["O", "4c", 0.1626, 0.25, 0.8207], ["O", "4c", 0.3255, 0.25, 0.1829], ["O", "8d", 0.0092, 0.1482, 0.0369], ["O", "8d", 0.015, 0.6543, 0.4661], ["O", "8d", 0.0815, 0.5007, 0.6852], ["O", "8d", 0.233, 0.1043, 0.4671], ["O", "8d", 0.2551, 0.0927, 0.9731]], "relaxed_in": "r²SCAN", "starting_structure": "a measured one from the Crystallography Open Database"}, "ground_state": {"method": "r²SCAN", "program": "our DFT code", "energy_above_hull_meV_per_atom": 25, "magnetic_order": "none"}, "notes_on_the_results": {"notes": ["The perfect crystal gains by a distortion that a defect or a carrier set off in another calculation, so it is probably unstable at 0 K, and these numbers are for the undistorted form.", "Charges from +1 to −3 were calculated, in a supercell of 160 atoms whose images lie 11.7 Å apart. There, at one mean-value k-point, away from Γ, VASP relaxed 39 defect structures with PBEsol, and then, with r²SCAN, the best at each charge that the defect held. A relaxation stops, often at its first step in the second functional, once it is predicted to gain under 4 meV more in the first or 8 meV in the second, and that gain is counted. One that runs out of steps may have up to 50 meV left. The size correction (after Kumagai and Oba) uses a static permittivity of 21 to 62 by axis. Of three sites it is on the one that is lowest at a charge of −3, by 0.02 and 0.19 eV in PBEsol. Its other charges were started only there, and on another site its levels may differ.", "VASP then ran HSE06 on six of the defect's structures and on the perfect cell, with the atoms held. Those are the states that were stable in r²SCAN or might become so, and the hybrid hasn't tested any other charge. The valence-band top is the perfect cell's highest level, moved by r²SCAN's step from its k-point to the true top, and the gap of 3.9 eV is HSE06's by our DFT code. These values leave out spin–orbit coupling, which narrows the ground state's gap by 0.28 eV.", "The study in r²SCAN has these doubts. The closed shell at a charge of −1 came out unstable beside a stable open one, from whose structure it wasn't started. So a lower form or spin of it may have been missed, and its energy and levels aren't settled. Whether the perfect crystal traps a hole as deeply isn't known. The hybrid ran only on its structures, so a level beside a charge of −1 isn't settled here either.", "As the Fermi level rises through the gap, the defect's charge seems to go from +1 to 0, then −2, then −3. (+1/0) lies 0.61 eV above the valence-band top and 3.28 eV below the conduction-band bottom. (0/−2) isn't settled, and came out 0.87 eV above the valence-band top and 3.02 eV below the conduction-band bottom. It takes more than one electron at once (negative U), and there the charge −1 lies 0.31 eV higher. (−2/−3) lies 0.93 eV above the valence-band top and 2.97 eV below the conduction-band bottom.", "Counting from the valence-band top, the study from r²SCAN's energies, in the same gap, has (+1/0) at 0.57 eV; (0/−2) unsettled at 0.59 eV; (−2/−3) at 1.00 eV. That study's energy at a charge of −2 isn't plain r²SCAN's, whose self-interaction tends to spread a carrier. The trapped hole's energy is taken from its orbital, as calculated in the same structure without that carrier. Not all of that study's levels are settled.", "At a charge of −3, its 4 nearest O (at first 2.22 to 2.50 Å away) move by 0.3 to 0.6 Å outwards. At a charge of −2, with one unpaired electron and 76% of the atoms' spin on three O, its 4 nearest O (at first 2.22 to 2.50 Å away) move by 0.2 to 0.5 Å outwards. At a charge of 0, with one unpaired electron and 93% of the atoms' spin on two O, one O atom nearby moves 1.7 Å, and then has 1 O at 1.35 Å. At a charge of +1, one O atom nearby moves 2.6 Å, into the empty site, and then has 2 O at 1.46 to 1.48 Å.", "At a charge of +1, HSE06 leaves a force of 1.2 eV/Å, net of any in the perfect cell, on an atom, so that state might gain up to some tenths of an eV by relaxing. With self-interaction taken out, the study in r²SCAN traps a hole 1.00 eV from the valence-band top, at a charge of −2. Methods can differ by half an eV or more on such a carrier, even on one structure.", "The remaining notes are on the crystal's structure and ground state.", "The ground state's band edges weren't searched for again with spin–orbit coupling, so its gap with that may be too wide.", "Without spin–orbit coupling, a wide gap in r²SCAN of an oxide of Bi is typically within about 10% of the measured edge of absorption."]}, "run_times": {"this_property": ["Our DFT code, r²SCAN single point (80 atoms, 8 k-points): 17 s on 16 vCPUs (AMD EPYC).", "Our DFT code, HSE06 single point (80 atoms, 4 k-points): 3.0 min on 32 vCPUs (AMD EPYC).", "Our DFT code, r²SCAN single point with band energies (80 atoms, 20 k-points, bands at 4 k-points): 34 s on 16 vCPUs (AMD EPYC).", "Our DFT code, r²SCAN DFPT Γ-point phonons, permittivity and Born charges with their ground state (80 atoms, 8 k-points, further k-points of its own for the field's response): 9.0 min on 16 vCPUs (AMD EPYC).", "Our DFT code, r²SCAN DFPT Γ-point phonons with their ground state (80 atoms, 40 k-points): 31 min on 16 vCPUs (AMD EPYC).", "pydefect, finite-size charge corrections, 53 runs: 2 to 13 s each on 4 vCPUs, summing to 3.5 min.", "Its runs, timed or not, include those on the perfect crystal, and the semilocal search for the defect's structures."]}}